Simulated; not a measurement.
{"formula": "Ti2NbGa", "space_group": "Cmcm", "property": "relaxed structure and formation energy", "method": {"name": "r²SCAN", "program": "dft", "known_error": "On alloys and other crystals with few anions or none in our tests, it missed measured formation enthalpies by 0.05 eV per atom and volumes by 1.5% on average. Its competing phases and elements may have used one too. Put on one zero, their energies agreed within 0.13 meV per atom in nine of ten, but about one magnetic run in fifty ended in another state."}, "notes": ["A learned potential took the relaxation's first steps, and DFT finished it. No distortion of lower symmetry was looked for, except any that an order of spins or orbitals brings, so the crystal may be unstable against one.", "The hull is built from a list of measured and predicted phases of these elements, in the same method. Most of those were relaxed by a learned potential and then loosely by DFT, which in a few left the potential's cell as it was.", "In our tests the cohesive energies of 22 transition metals missed by 0.4 eV per atom on average, and a compound carries its elements' errors in proportion.", "The states at the Fermi level are averaged over about 0.1 eV.", "The formation energy is relative to ω-Ti (lower in r²SCAN than its usual form), bcc Nb and α-Ga.", "Our list of phases has no other structure of this formula, so none was compared."], "values": {"formation_energy_eV_per_atom": -0.36, "energy_above_hull_meV_per_atom": 0, "cohesive_energy_eV_per_atom": 5.02, "band_gap_eV": 0.0, "states_at_fermi_level_per_eV_per_atom": 0.78, "unenhanced_sommerfeld_coefficient_mJ_per_K2_per_mol_of_atoms": 1.83, "density_g_per_cm3": 6.55, "volume_Å3_per_atom": 16.37, "magnetic_order": "none", "dimensions_of_bonding": 3, "is_polar": false, "nearest_neighbours_Å": {"Ti–Nb": 2.72, "Ti–Ga": 2.74}, "neighbours": {"Ti": "4 Nb (1 at 2.72, 2 at 2.84 and 1 at 2.85 Å), 4 Ga (1 at 2.74, 2 at 2.78 and 1 at 2.84 Å) and 4 Ti (1 at 2.84, 2 at 2.98 and 1 at 3.20 Å)", "Nb": "8 Ti (2 at 2.72, 4 at 2.84 and 2 at 2.85 Å), 4 Ga (2 at 2.99 and 2 at 3.03 Å) and 2 Nb at 3.43 Å", "Ga": "8 Ti (2 at 2.74, 4 at 2.78 and 2 at 2.84 Å) and 4 Nb (2 at 2.99 and 2 at 3.03 Å) [anticuboctahedron]"}, "shortest_distances_of_other_pairs_Å": {"Ga–Ga": 3.82}, "lowest_mixture_of_other_formulas": [{"formula": "TiNbGa", "space_group": "P6_3/mmc", "share_of_atoms": 0.75, "formation_energy_eV_per_atom": -0.471, "structure_is_from": "Alexandria"}, {"formula": "Ti", "share_of_atoms": 0.25}], "energy_above_that_mixture_meV_per_atom": -7}, "structure": {"cell": {"a": 6.038, "b": 9.35, "c": 4.639}, "sites": [["Ti", "8g", 0.2348, 0.1003, 0.25], ["Nb", "4c", 0, 0.3648, 0.25], ["Ga", "4c", 0, 0.8378, 0.25]], "relaxed_in": "r²SCAN", "before_relaxation": {"source": "a calculated one, made by putting other elements into a structure from the Materials Project or the Crystallography Open Database and relaxing it with the learned potential PET-OMat", "space_group": "Cmcm", "cell": {"a": 6.043, "b": 9.458, "c": 4.65}, "sites": [["Ti", "8g", 0.2373, 0.1, 0.25], ["Nb", "4c", 0, 0.3643, 0.25], ["Ga", "4c", 0, 0.8381, 0.25]]}}, "notes_on_the_results": {"notes": ["The relaxed crystal is itself among the listed phases, one built by analogy with a form of Ti₂NbAl.", "No lower state came from starting with parallel or opposed spins."]}, "run_times": {"relaxation_and_ground_state": ["The learned potential PET-MAD, first guess at the structure, which DFT may not use (8 atoms): 10 s on 4 vCPUs (AMD EPYC).", "r²SCAN single point, 8 runs: from 6 s (8 atoms, 240 k-points, light settings) to 58 s (16 atoms, 120 k-points, spin-polarised, light settings) on 4 vCPUs, summing to 3.0 min.", "r²SCAN single point, 2 runs (8 atoms): 3 s (672 k-points) and 3 s (240 k-points, spin-polarised, light settings) on one H100 GPU.", "r²SCAN single point (8 atoms, 240 k-points, spin-polarised, light settings): 10 s on 16 vCPUs (AMD EPYC).", "r²SCAN relaxation (8 atoms, 288 k-points, 6 steps): 59 s on 4 vCPUs (AMD EPYC 7R43).", "r²SCAN single point with band energies (8 atoms, 360 k-points, bands at 283 k-points): 14 s on 4 vCPUs (AMD EPYC 9R45).", "Together these used 20 vCPU-minutes and 6 s of an H100."]}}